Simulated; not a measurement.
{"formula": "Y2Rh3CuSi4", "space_group": "P-4m2", "property": "plasma frequency and Fermi velocity", "method": {"name": "r²SCAN", "program": "The DFT code and BoltzTraP2 26.3.1", "known_error": "In our tests on 28 metals, its plasma frequencies missed the measured ones by 13% in the median and were mostly too high, most of all in the magnets Fe and FeSn, at 1.7 and 2.6 times the measured."}, "notes": ["BoltzTraP2 interpolated the bands from 780 irreducible k-points. The sums over the Fermi surface are at 300 K, without spin–orbit coupling. The plasma frequency is Drude's, unscreened. All electrons are taken to have one mean free path λ, which isn't calculated. Correlations that make electrons heavier are left out."], "values": {"plasma_frequency_eV": 4.45, "rms_fermi_velocity_1e5_m_per_s": 4.96, "resistivity_times_mean_free_path_1e-16_ohm_m2": 13.3, "lowest_plasma_frequency_eV": 3.07, "highest_plasma_frequency_eV": 5.0, "resistivity_times_mean_free_path_along_best_axis_1e-16_ohm_m2": 10.5, "resistivity_times_mean_free_path_along_worst_axis_1e-16_ohm_m2": 28.3}, "structure": {"cell": {"a": 4.069, "c": 9.868}, "sites": [["Y", "2g", 0, 0.5, 0.2527], ["Rh", "1a", 0, 0, 0], ["Rh", "2g", 0, 0.5, 0.6274], ["Cu", "1b", 0.5, 0.5, 0], ["Si", "1c", 0.5, 0.5, 0.5], ["Si", "1d", 0, 0, 0.5], ["Si", "2g", 0, 0.5, 0.8675]], "relaxed_in": "r²SCAN", "starting_structure": "a calculated one from the Alexandria database"}, "ground_state": {"method": "r²SCAN", "program": "dft", "energy_above_hull_meV_per_atom": 104, "magnetic_order": "none"}, "notes_on_the_results": {"notes": ["The plasma frequency is 5.00 eV in the ab plane and 3.07 along c, with a root mean square of 4.45. On their own k-mesh, these sums have 0.50 states per eV and atom at the Fermi level.", "The resistivity times λ is 10.5 × 10⁻¹⁶ Ω m² in the ab plane and 28.3 along c, with a harmonic mean of 13.3."]}, "run_times": {"this_property": ["r²SCAN single point with band energies (10 atoms, 256 k-points, bands at 56 k-points): 32 s on 4 vCPUs (Intel Xeon).", "r²SCAN single point with band energies, 6 runs (10 atoms, 256 k-points): from 8 s (bands at 135 k-points) to 25 s (bands at 780 k-points) on 16 vCPUs (AMD EPYC), summing to 87 s.", "BoltzTraP2, band interpolation and Boltzmann transport, 4 runs (10 atoms, 8 bands): from 4 s (56 irreducible k-points) to 10 s (780 irreducible k-points) on 4 vCPUs (AMD EPYC), summing to 23 s.", "Together these used 27 vCPU-minutes."]}}